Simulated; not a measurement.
{"step": "CH3CCH* + O* → CH3CC* + OH*", "face": "Mo(321)", "about": "Part of a network of reactions for the thermal atomic layer deposition of Mo on itself. The slab was cut from the crystal at rev-vdW-DF2's lattice (a = 3.149 Å), and is 8.2 Å thick, with its lowest 45% of atoms held. It has narrow (110) terraces, between close-packed steps. In rev-vdW-DF2's tests of this slab with Cl, CO and an adatom, a finer k-mesh than the energies' moved an energy of adsorption by up to 0.02 eV (0.9%), a wider cell (where the site was the same) by 0.010 eV (0.5%), and more held layers by 0.007 eV (0.4%), where the percentages are of those energies' mean size.", "method": "Plane-wave PAW DFT in our DFT code. rev-vdW-DF2 made the structures and vibrations, from starts that learned potentials proposed, and r²SCAN+rVV10, optB88-vdW and RPBE are single points on those structures. optB88-vdW is close kin to rev-vdW-DF2, so their agreement shows little, and RPBE has no dispersion, so it binds large fragments too weakly. A star marks what is adsorbed. Each fragment is alone in its cell on a clean face, where a film that grows is crowded and rough. Energies are electronic, with no zero-point energy unless they say so. The slab is Mo66, with its lowest 30 atoms held, in a cell of 1.11 nm² by 25 Å, with a dipole correction. Its k-mesh is 2×2 shifted for structures and 3×3 for energies, which are extrapolated from a Gaussian smearing of 0.2 eV. Each energy had a search for lower electronic states. rev-vdW-DF2's also tested for a magnet, and the other methods have spin only where it found one. Wavenumbers are with the slab held still, so by the reduced mass the stretch of a bond to one of its atoms is too low, by up to about half where that atom is much the lighter. Reactants and products are each at their lowest found, and apart, from runs that aren't among those timed here. Atoms count as bonded within 1.22 times the sum of their covalent radii plus 0.1 Å, and hollows of different stacking aren't told apart.", "search": "The learned potential PET-MAD began 18 scans and 40 guesses with the bonds half made, and refined the lowest, which it also tried at 24 other places. Another learned potential climbed from 32 copies of the lowest tops. DFT tried 3 of the lowest paths, and a lower one may exist. Moves between sites and conformers are taken to be faster than the step. One calculator jumped between all these structures, which is the likely cause of any warning on its trajectory's energy.", "known_errors": ["Against 15 barriers of small molecules on Ru, Rh, Ir and NiAl, derived from measurements (three are those of functionals that match molecular beams, one of them RPBE), the mean absolute error was 0.41 eV (46% of the mean size) in rev-vdW-DF2, 0.50 (55%) in r²SCAN+rVV10, 0.35 (39%) in optB88-vdW and 0.16 (18%) in RPBE. On average rev-vdW-DF2 put the 7 from the gas 0.56 eV (77%) too low, the 5 splittings on the surface 0.29 eV (31%) too low and the 3 recombinations 0.28 eV (22%) too high. In rev-vdW-DF2, 29 differences between them of over 0.2 eV (0.87 on average) were 58% off, and 86% had the right sign. So rev-vdW-DF2 missed our pass mark (0.2 eV and 25%, with differences under 50% off and 85% right in sign). RPBE met it. Trends between faces are barely tested. No measured case had a halogen, a precursor or a large ligand, or was on Mo or a silicide.", "A random 162 steps were searched again on PET-MAD alone, about three times as hard and from another seed. In rev-vdW-DF2 its top was over 0.1 eV lower (about 14% of a typical barrier) in 24, and that much higher in 11. Only 10 of the lower ones were converged saddles that lead to the products, and those were at most 0.5 eV lower.", "As a test of the program alone, VASP made r²SCAN+rVV10 single points on the same structures for 1099 steps of smaller fragments without spin. Its barriers differed from our DFT code's by a mean 0.004 eV (0.6% of their mean size), and by at most 0.03."], "outcome": "The top is a saddle that was converged on DFT's forces, with a negative curvature along its mode. DFT relaxations from its two sides gave the structures before and after it. Those could stop at 0.05 eV/Å, so either may be a shelf and no true minimum.", "top_above_the_reactants_eV": {"rev-vdW-DF2": 1.42, "r²SCAN+rVV10": 1.57, "optB88-vdW": 1.52, "RPBE": 1.57, "range": "0.15 eV, 10% of their mean size (0.15 eV without RPBE)"}, "reaction_energy_eV": {"rev-vdW-DF2": 0.45, "r²SCAN+rVV10": 0.45, "optB88-vdW": 0.49, "RPBE": 0.48, "range": "0.04 eV, 9% of their mean size (0.04 eV without RPBE)", "signs": "agree"}, "rates": {"about": "By transition-state theory, at kT/h over the highest in free energy of the top and the two sides, with no tunnelling, diffusion or count of equivalent paths. Where two fragments meet, a constant is per site, and is to be multiplied by both coverages. The adsorbate's atoms vibrate harmonically on a rigid slab, with imaginary modes and those under 50 cm⁻¹ raised to that, which understates the entropy of what is loosely bound.", "°C": [200, 300, 400], "forward": {"rev-vdW-DF2_zero_point_change_to_the_top_eV": -0.14, "rev-vdW-DF2_prefactor_over_the_top_at_300_°C_per_s": "8.0e+12", "log10_rate_constant_per_s": {"rev-vdW-DF2": [-0.8, 1.6, 3.3], "r²SCAN+rVV10": [-2.4, 0.3, 2.3], "optB88-vdW": [-1.8, 0.8, 2.6], "RPBE": [-2.4, 0.3, 2.3], "range": [1.6, 1.3, 1.0], "range_without_RPBE": [1.6, 1.3, 1.0]}}, "backward": {"rev-vdW-DF2_zero_point_change_to_the_top_eV": -0.12, "rev-vdW-DF2_prefactor_over_the_top_at_300_°C_per_s": "2.8e+12", "log10_rate_constant_per_s": {"rev-vdW-DF2": [3.3, 4.9, 6.1], "r²SCAN+rVV10": [1.8, 3.7, 5.0], "optB88-vdW": [2.8, 4.5, 5.7], "RPBE": [2.1, 3.9, 5.2], "range": [1.5, 1.2, 1.1], "range_without_RPBE": [1.5, 1.2, 1.1]}}}, "in_rev-vdW-DF2": {"apart": {"CH3CCH*": "C to 3 Mo (×2)", "O*": "O to 3 Mo", "CH3CC*": "C to 4 Mo; C to 3 Mo", "OH*": "O to 2 Mo"}, "along_the_path": {"before": {"eV_against_the_top_on_the_structures_mesh": -1.13, "parting_C1–H2_Å": 1.11, "forming_H2–O8_Å": 2.43, "bonded": "C to 4 Mo; C to 3 Mo; O to 2 Mo"}, "top": {"eV_against_the_top_on_the_structures_mesh": 0.0, "parting_C1–H2_Å": 1.49, "forming_H2–O8_Å": 1.28, "bonded": "C to 4 Mo; H to 1 Mo; C to 3 Mo; O to 2 Mo"}, "after": {"eV_against_the_top_on_the_structures_mesh": -0.91, "parting_C1–H2_Å": 3.07, "forming_H2–O8_Å": 0.97, "bonded": "C to 4 Mo; C to 3 Mo; O to 2 Mo"}}, "at_the_top": {"bonds_to_the_slab_Å": {"C1–Mo(s)": [2.19, 2.27, 2.27, 2.29], "H2–Mo(s)": [2.05], "C3–Mo(s)": [2.24, 2.25, 2.31], "O8–Mo(s)": [1.96, 2.13]}, "own_bonds_Å": {"C1–C3": 1.44, "C3–C4": 1.51, "C4–H5": 1.1, "C4–H6": 1.11, "C4–H7": 1.1}, "bader_charge_e": -2.09, "bader_charges_e": {"C1": -0.89, "H2": 0.4, "C3": -0.56, "C4": 0.02, "H5": 0.02, "H6": -0.01, "H7": -0.0, "O8": -1.07}, "work_function_eV": {"clean": 4.45, "with_it": 4.46}, "d_band_centre_of_the_bonded_atoms_when_clean_eV": -0.2, "largest_move_of_a_slab_atom_Å": 0.16, "wavenumbers_cm-1": "1680i 134 147 192 215 289 323 364 388 472 540 569 893 958 983 1030 1191 1334 1392 1407 1410 2860 2933 2969", "structure_Å": "C1 0.00 0.00 0.25; H2 0.17 -1.16 1.16; C3 -0.29 1.37 0.56; C4 -0.76 1.78 1.94; H5 0.02 1.56 2.69; H6 -1.68 1.22 2.21; H7 -1.01 2.85 2.01; O8 0.02 -2.40 1.44; Mo(s) 0.69 -1.08 -1.53; Mo(s) -1.38 0.80 -1.40; Mo(s) 1.59 1.32 -0.67; Mo(s) -1.46 -1.73 0.06; Mo(s) -0.37 3.24 -0.67; Mo(s) 0.65 -3.67 0.10"}}, "run_times": ["a search for a fragment's poses with the learned potential PET-MAD (73 atoms): 431 s on 16 vCPUs (Intel Xeon).", "a search for a step's saddles with the learned potential PET-MAD (74 atoms): 995 s on 16 vCPUs (Intel Xeon).", "rev-vdW-DF2 search for a saddle and its ends in our DFT code, with the learned potential PET-MAD choosing the steps, 2 runs (74 atoms): 386 to 526 s each on 16 vCPUs (AMD EPYC).", "rev-vdW-DF2 relaxation of a slab in our DFT code (66 atoms): 29 s on 16 vCPUs (AMD EPYC).", "rev-vdW-DF2 single point on a slab in our DFT code, with a search for lower electronic states, 3 runs (66 to 74 atoms): 16 to 474 s each on 16 vCPUs (AMD EPYC, Intel Xeon).", "r²SCAN+rVV10 single point on a slab in our DFT code, with a search for lower electronic states, 2 runs (66 to 74 atoms): 117 to 286 s each on 16 vCPUs (AMD EPYC).", "optB88-vdW single point on a slab in our DFT code, with a search for lower electronic states, 2 runs (66 to 74 atoms): 36 to 67 s each on 16 vCPUs (AMD EPYC).", "RPBE single point on a slab in our DFT code, with a search for lower electronic states, 2 runs (66 to 74 atoms): 34 to 56 s each on 16 vCPUs (AMD EPYC).", "searches for saddles and their ends with a learned potential, and not DFT (74 atoms): 12 s on one shared H100.", "rev-vdW-DF2 force constants of an adsorbate by finite differences in our DFT code, 2 runs (74 atoms): 393 to 567 s each on 16 vCPUs (AMD EPYC, Intel Xeon)."]}